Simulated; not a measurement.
{"formula": "LaAlO3", "space_group": "Imma", "property": "elastic stiffness", "method": {"name": "r²SCAN, from the stresses under small strains with the atoms relaxed, at 0 K", "program": "dft", "known_error": "In our tests of r²SCAN on semiconductors and insulators without moments, the bulk modulus was typically 6% from the measured one (167 crystals), and the shear modulus 4%, mostly too high (57)."}, "notes": ["The remaining notes are on the crystal's structure and ground state.", "The gap in r²SCAN is typically 20 to 30% too narrow, by our tests."], "caution": "Some of these results are doubtful; see the notes after them.", "structure": {"cell": {"a": 5.36, "b": 7.572, "c": 5.374}, "sites": [["La", "4e", 0, 0.25, 0.4993], ["Al", "4a", 0, 0, 0], ["O", "4e", 0, 0.25, 0.9641], ["O", "8g", 0.25, 0.0183, 0.25]], "relaxed_in": "r²SCAN", "starting_structure": "a calculated one from the Materials Project"}, "values": {"bulk_modulus_GPa": null, "shear_modulus_GPa": null, "young_modulus_GPa": null, "poisson_ratio": null, "elastically_stable": null, "elastic_constants_GPa": null, "density_g_per_cm3": 6.51}, "measured": ["The measured bulk modulus is 190 GPa, for the crystal whose published structure has space group R-3c (quoted by Tsujimoto et al., Scientific Reports, 2016).", "Crystals usually soften as they warm, so a modulus that is measured at room temperature tends to lie below the true one at 0 K.", "Measured on LaAlO3 (rhombohedral perovskite, R-3c): density 6.51 g/cm³.", "Measured on LaAlO3 (perovskite, R-3c): density 6.532 g/cm³ (from unit-cell volume)."], "ground_state": {"method": "r²SCAN", "program": "dft", "energy_above_hull_meV_per_atom": 0, "magnetic_order": "none"}, "notes_on_the_results": {"notes": ["A strain of about 1% moves atoms by up to 0.15 Å, too far for the stresses to be taken as linear in it, so there are no reliable elastic constants. The crystal is very soft along that motion, or unstable. Atoms of the site O2, counting that element's sites in the structure's order, move furthest, one of them roughly along [10−1], under the strain ε₃ = −1%, ε₆ = +1.5% (x along a and y in the plane of a and b).", "A linear fit to the stresses all the same gives, in GPa, C₁₁ = 408, C₁₂ = 135, C₁₃ = 69.9, C₂₂ = 342, C₂₃ = 141, C₃₃ = 373, C₄₄ = 162, C₅₅ = 73.9, C₆₆ = 135 (atoms relaxed under strains of about 1%, x along a and y in the plane of a and b). Hill's mean of those gives a bulk modulus of 202 GPa and a shear modulus of 121 GPa. These numbers may be far off, and don't count as results."]}, "run_times": {"this_property": ["r²SCAN relaxation in a fixed cell for the elastic constants, 6 runs (10 atoms, 192 k-points): from 10 s (3 steps) to 16 s (7 steps) on 16 vCPUs (AMD EPYC), summing to 74 s."]}}